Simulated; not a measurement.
{"formula": "YIn2Bi", "space_group": "P4/mmm", "property": "optical response and colour of a metal", "method": {"name": "r²SCAN+rVV10", "program": "dft", "known_error": "In our tests on 21 metals, its reflectance near 633 nm missed the measured one by 4 percentage points in the median, but by 19 to 28 in copper, TiN and AuAl₂, and in an earlier test by 38 in VN."}, "notes": ["The spectrum is that of independent particles, without local fields or spin–orbit coupling. The free electrons' damping isn't calculated, but taken as 0.1 eV. The transitions between bands are smeared by 0.1 eV, and their lifetimes, which would smooth peaks and dips, are left out.", "A reflectance is a flat surface's at normal incidence, and the colour is that of its mirror reflection in daylight. They and ε are means over polarisations. The film is free-standing and has that mean ε, and the sunlight is AM1.5G. The sphere is far smaller than the wavelength, and a value for a range is a mean over photon energy.", "The lowest plasmon is taken as the first energy at which ε₁ rises through zero with an ε₂ under 2, or under 5 if that zero is sharp. The strongest peak of energy loss can lie far higher. Over 8 eV ε₁ often grazes zero, so the plasmon can be many eV wide, and another zero could have counted. Its energy hasn't been tested against measurement."], "structure": {"cell": {"a": 4.653, "c": 4.849}, "sites": [["Y", "1a", 0, 0, 0], ["In", "2e", 0, 0.5, 0.5], ["Bi", "1c", 0.5, 0.5, 0]], "relaxed_in": "r²SCAN+rVV10", "starting_structure": "a calculated one from the Alexandria database"}, "values": {"unscreened_plasma_energy_of_free_electrons_eV": 6.78, "least_unscreened_plasma_energy_over_polarisations_eV": 6.55, "polarisation_of_plasmon_and_onset": "none, as they are those of the mean ε", "lowest_plasmon_eV": 12.54, "interband_onset_eV": null, "reflectance_percent": {"450 nm": 65, "550 nm": 69, "633 nm": 71, "650 nm": 71}, "permittivity_at_633_nm": {"ε1": -15, "ε2": 22}, "interband_ε2": {"0.5 eV": 95, "0.75 eV": 52, "1 eV": 39, "1.25 eV": 30, "1.5 eV": 29, "2 eV": 21, "3 eV": 13, "5 eV": 5.9}, "plasmonic_quality_−ε1/ε2_at_633_nm": 0.69, "colour_CIELAB": {"L*": 86, "a*": 0, "b*": 3, "C*": 3}, "sunlight_absorbed_by_an_opaque_piece_percent": 26, "daylight_through_a_10_nm_film_percent": 20, "width_of_hyperbolic_range_eV": 0.0, "absorption_of_a_small_sphere_in_water_um2_per_um3": {"400 to 700 nm": 13, "700 to 1350 nm": 3.2}, "mean_interband_ε2_from_800_to_2500_nm": 44}, "ground_state": {"method": "r²SCAN+rVV10", "program": "dft", "energy_above_hull_meV_per_atom": 95, "magnetic_order": "none"}, "notes_on_the_results": {"notes": ["The free electrons' plasma energy is 6.78 eV (6.5 across c and 7.2 along c). With the transitions between bands, the lowest plasmon lies at 12.54 eV, where the mean ε₁ rises through zero and ε₂, with the free electrons' part, is 0.36.", "The mean ε₂ of the transitions between bands is already over 1 at 0.3 eV, the lowest energy that is looked at, so no onset is given. A clear window, in which it stays under 1 just above the plasmon, is looked for only where the plasmon lies under 5 eV.", "At 633 nm, depending on the polarisation, it reflects 69% across c and 74% along c, a contrast of 4 points by the unrounded values.", "The absorption of a small sphere of it in water has no strong, clear peak between 0.5 and 5 eV, but rises to 85 μm² per μm³ by 5 eV. The sphere's plasmon needs ε₁ near −3.5 and a small ε₂."]}, "run_times": {"this_property": ["r²SCAN+rVV10 single point with independent-particle optics (4 atoms, 588 k-points, 294-point k-mesh for the optics, 63 bands, k·p interpolation between the k-points): 34 s on 4 vCPUs (AMD EPYC)."]}}